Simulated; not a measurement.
{"formula": "KCeMnWO6", "space_group": "R3m", "property": "altermagnetism and spin splitting", "method": {"name": "r²SCAN+U (U = 1 eV on Ce, 1.7 eV on Mn and 3 eV on W)", "program": "dft", "known_error": "Its classing of a given order agreed with a second analysis for all 137 antiferromagnets in our tests, so it is as sure as the calculated order and structure."}, "notes": ["The values leave out spin–orbit coupling.", "The remaining notes are on the crystal's structure and ground state.", "An order of f orbitals can distort a crystal far more here than it really does.", "In our tests on oxides, the gap in r²SCAN with a U missed measured ones by 0.5 eV on average, and was about as often too wide as too narrow.", "r²SCAN+U can choose the wrong magnetic order, or give one to a crystal that really has none."], "caution": "The crystal's structure or ground state is in some doubt; see the notes after the results.", "structure": {"cell": {"a": 5.742, "c": 13.903}, "sites": [["K", "3a", 0, 0, 0], ["Ce", "3a", 0, 0, 0.4758], ["Mn", "3a", 0, 0, 0.7492], ["W", "3a", 0, 0, 0.2499], ["O", "9b", 0.1503, 0.8497, 0.3442], ["O", "9b", 0.1742, 0.8258, 0.8464]], "relaxed_in": "r²SCAN+U (U = 1 eV on Ce, 1.7 eV on Mn and 3 eV on W)", "starting_structure": "a calculated one from the Alexandria database"}, "values": {"is_altermagnet": false, "largest_spin_moment_within_a_sphere_μB": 4.11}, "ground_state": {"method": "r²SCAN+U", "program": "dft", "energy_above_hull_meV_per_atom": 71, "magnetic_order": "antiferromagnetic"}, "notes_on_the_results": {"notes": ["In the calculated order, Mn spins are opposed in 1/3 of the Mn–Mn pairs at 5.70 Å and in 2/3 at 5.74 Å. In the calculated order, Ce spins are opposed in 1/3 of the Ce–Ce pairs at 5.70 Å and in 2/3 at 5.74 Å. The real crystal's pattern can be another.", "It isn't an altermagnet, since a translation takes one spin's atoms to the other's, which makes the two spins' bands the same at every k-point. None of the orders that were searched is one.", "The remaining notes are on the crystal's structure and ground state.", "The crystal's relaxation began in space group F-43m with 10 atoms in the primitive cell, and didn't keep that symmetry.", "Another structure of this formula, one from the Materials Project in space group Cm, lies 41 meV per atom below the crystal.", "In rougher runs, whose k-points may differ, another magnetic order lies only 1.1 meV per Ce or Mn atom above the one that is given, and has a gap in r²SCAN+U that is about 0.3 eV narrower."]}}